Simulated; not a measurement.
{"formula": "LaSbS3", "space_group": "Pnma", "property": "Bader charges", "method": {"name": "r²SCAN, with Bader's analysis of the density", "program": "our DFT code", "known_error": "In our tests on over 100 crystals, our DFT code's and VASP's mean charges of an element differed by 0.01 e in the median, and by about 0.3 e at most, in perchlorates, where our DFT code's match a calculation with all the electrons."}, "notes": ["Sites are numbered by element in the order of the structure's list, and are given only where an element's atoms differ by 0.05 e or more.", "A Bader charge is not an oxidation state: in a salt it's usually smaller, and in an alloy it also counts how the atoms share the space.", "Our own script averages the atoms' charges, and gives any maximum of the density on a bond between two like atoms of a non-metal or metalloid to those atoms.", "The values leave out spin–orbit coupling.", "The remaining notes are on the crystal's structure and ground state.", "The gap in r²SCAN is typically 20 to 30% too narrow, by our tests."], "structure": {"cell": {"a": 7.821, "b": 4.18, "c": 14.53}, "sites": [["La", "4c", 0.0806, 0.25, 0.1468], ["Sb", "4c", 0.3846, 0.25, 0.9238], ["S", "4c", 0.1812, 0.25, 0.7982], ["S", "4c", 0.3257, 0.25, 0.512], ["S", "4c", 0.4689, 0.25, 0.1563]], "relaxed_in": "r²SCAN", "starting_structure": "a calculated one from the Alexandria database"}, "values": {"mean_charges_e": {"La": 1.95, "Sb": 1.25, "S": -1.07}, "charges_of_unlike_sites_e": {"S1": -1.06, "S2": -1.15, "S3": -1.0}, "mean_basin_volumes_Å3": {"La": 21.2, "Sb": 20.1, "S": 25.8}}, "ground_state": {"method": "r²SCAN", "program": "our DFT code", "energy_above_hull_meV_per_atom": 41, "magnetic_order": "none"}, "run_times": {"this_property": ["Our DFT code, r²SCAN single point with Bader charges (20 atoms, 84 k-points): 37 s on 4 vCPUs (AMD EPYC)."]}}